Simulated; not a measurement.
{"formula": "Pd3PtSb2", "space_group": "Cmc2_1", "property": "orbital make-up of the electronic states", "method": {"name": "r²SCAN, with Löwdin's projections of the states", "program": "our DFT code", "known_error": "In our tests on 61 crystals, our DFT code and VASP agreed within 0.05 eV on a centre and 1 point on a share nine times in ten, but another choice of orbitals often changes a share by 10 to 60% of itself, and typically moves a centre by 0.1 eV, or by 0.3 for an early metal's d and 0.7 for a metal's p."}, "notes": ["Our DFT code projects the states on free atoms' orbitals, made orthogonal by Löwdin's method, and our own script averages over energy, so counts and shares are approximate.", "A shell's centre is the mean energy of the middle 80% of its filled states, over all its element's atoms, and its marks are the means around their 10% and 90% points. Its count includes its share of the bonds, so a formally empty shell has one too.", "Energies are from the Fermi level, and states are counted down to −12 eV, or −17 for Sb 5s and Sb 5p. A shell may have gaps between its marks, so its centre is a mean and needn't be a level. Weight in a distant band can pull a mark far out, and the centre too.", "Densities of states are of both spins, and are converged to about 5%, except beside narrow peaks and in dips. Those at the Fermi level are averaged over about 0.1 eV, so beside a steep edge they take in its tail.", "The rest of the states lies in shells that aren't named, such as most elements' outer s, or in no orbital, as between the atoms. Most metals' empty p shells aren't projected on, so their neighbours' counts and shares take in part of that weight.", "These states are calculated without spin–orbit coupling, which would split Pt 5d and Sb 5p."], "values": {"filled_shells": {"Pd 4d": {"electrons_per_atom": 9.4, "centre_eV": -3.06, "lower_mark_eV": -5.1, "upper_mark_eV": -1.6}, "Pt 5d": {"electrons_per_atom": 9.1, "centre_eV": -3.69, "lower_mark_eV": -5.8, "upper_mark_eV": -1.7}, "Sb 5s": {"electrons_per_atom": 1.6, "centre_eV": -10.31, "lower_mark_eV": -11.7, "upper_mark_eV": -3.0}, "Sb 5p": {"electrons_per_atom": 3.3, "centre_eV": -4.5, "lower_mark_eV": -6.7, "upper_mark_eV": -0.8}}, "states_at_the_fermi_level_per_eV_per_atom": 0.23, "mean_states_per_eV_per_atom_in_ranges_from_the_fermi_level": {"−1.5 to 0 eV": 0.5, "−0.3 to 0 eV": 0.28, "0 to 0.3 eV": 0.21, "0 to 1.5 eV": 0.34}, "shares_at_the_fermi_level_percent": {"Sb 5p": 39, "Pd 4d": 33, "Pt 5d": 10, "Sb 5s": 7, "the rest": 11}, "states_at_the_fermi_level_per_eV_per_atom_of_its_element": {"Pd 4d": 0.15, "Pt 5d": 0.14, "Sb 5s": 0.047, "Sb 5p": 0.27}}, "structure": {"cell": {"a": 3.56, "b": 17.495, "c": 6.852}, "sites": [["Pd", "4a", 0, 0.0383, 0], ["Pd", "4a", 0, 0.1712, 0.4006], ["Pd", "4a", 0, 0.413, 0.1808], ["Pt", "4a", 0, 0.3279, 0.5547], ["Sb", "4a", 0, 0.2039, 0.7843], ["Sb", "4a", 0, 0.4433, 0.8072]], "relaxed_in": "r²SCAN", "starting_structure": "a calculated one, made by putting other elements into a structure from the Materials Project or the Crystallography Open Database and relaxing it with the learned potential PET-OMat"}, "ground_state": {"method": "r²SCAN", "program": "our DFT code", "energy_above_hull_meV_per_atom": 15, "magnetic_order": "none"}, "notes_on_the_results": {"notes": ["Within 1.5 eV of the Fermi level the density of states, per eV and atom and averaged over about 0.1 eV, is highest (0.96) at the lower end of that range. Within 1.5 eV of the Fermi level it is lowest (0.19) at +0.25 eV."]}, "run_times": {"this_property": ["Our DFT code, r²SCAN single point with density of states (12 atoms, 500 k-points, 3,610-point k-mesh for the density of states): 2.8 min on 16 vCPUs (AMD EPYC)."]}}